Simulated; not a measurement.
{"formula": "Cs3NbTe2S2", "space_group": "Fmm2", "property": "refractive index and optical absorption", "method": {"name": "r²SCAN+rVV10 by independent particles, moved to HSE06's gap, without excitons, local fields, phonons or spin–orbit coupling", "program": "dft", "known_error": "In our tests on 54 crystals with direct gaps over 1.2 eV, it missed the refractive index measured below the gap by 3% on average, while Abbe numbers were about a quarter too high, and absorption near the edge was often only half the measured."}, "notes": ["If p, d or f levels of Te form a band edge, spin–orbit coupling mixes them, which can brighten a weak or forbidden transition, though not one that parity forbids, and can shrink the spread between polarisations.", "The onsets share the error of HSE06's gap. In our tests on 150 semiconductors to which it gave 1 to 4 eV, HSE06 missed the measured gap by 0.3 eV on average, and was up to about 1 eV too narrow in ionic ones.", "Coordinates of k are in the reciprocal axes of the conventional cell.", "The remaining notes are on the crystal's structure and ground state.", "The gap in r²SCAN+rVV10 is typically 20 to 30% too narrow, by our tests.", "With spin–orbit coupling a gap in r²SCAN+rVV10 is usually too narrow, so it needn't be nearer the real one than the gap without."], "caution": "Some of these results are doubtful; see the notes after them.", "structure": {"cell": {"a": 11.641, "b": 12.878, "c": 9.029}, "sites": [["Cs", "4a", 0, 0, 0], ["Cs", "8b", 0.25, 0.25, 0.1105], ["Nb", "4a", 0, 0, 0.5251], ["Te", "8c", 0, 0.1716, 0.3611], ["S", "8d", 0.1567, 0, 0.6705]], "relaxed_in": "r²SCAN+rVV10", "starting_structure": "a calculated one, made by putting other elements into a structure from the Materials Project or the Crystallography Open Database and relaxing it with the learned potential PET-OMat"}, "values": {"refractive_index_at_long_wavelengths": 2.15, "electronic_permittivity": 4.63, "refractive_index_at_589_nm": 2.38, "refractive_index_at_589_nm_by_polarisation": {"along a": 2.25, "along b": 2.55, "along c": 2.34}, "birefringence_at_long_wavelengths": 0.125, "birefringence_at_589_nm": 0.302, "abbe_number": null, "onset_of_direct_absorption_at_1_per_μm_eV": 2.45, "onset_above_band_gap_eV": 0.02, "onset_of_direct_absorption_at_10_per_μm_eV": 2.81, "direct_absorption_at_589_nm_per_μm": 0, "efficiency_of_an_ideal_solar_cell_0.5_μm_thick_by_direct_absorption_percent": 13.2}, "ground_state": {"method": "r²SCAN+rVV10", "program": "dft", "energy_above_hull_meV_per_atom": 47, "magnetic_order": "none"}, "notes_on_the_results": {"notes": ["Every transition is moved up by 0.46 eV, which makes the least direct gap 2.44 eV, as in HSE06. That is also its band gap, to within 0.02 eV.", "The transition across r²SCAN+rVV10's least direct gap, at the zone-boundary point k = (0, 0, 1), is weak: its Kane energy 2|p|²/m is 0.87 eV, as a mean over polarisations (0.00 along a, 2.6 along b and 0.00 along c). The first transition at that point whose mean Kane energy is 1 eV or more lies 1.34 eV higher.", "Some polarisation reaches 1 per μm at 2.44 eV, and at 2.79 eV all of them do, a spread of 0.35 eV. By axis, it is first reached at 2.76 eV along a, 2.44 eV along b and 2.79 eV along c.", "Up to 9 eV, the mean ε₂, smoothed by 0.1 eV, has 5 peaks, of which the lowest in energy and the most prominent are 5.4 at 3.2 eV, 5.1 at 4.1 eV, 4.8 at 5.0 eV and 6.2 at 6.3 eV.", "The mean index rises by 0.3430 from 656 to 486 nm, for an Abbe number of 4.0, which doesn't count, since the crystal absorbs at or near those wavelengths.", "Sunlight (AM1.5G) offers 7.1 mA/cm² above the band gap of 2.43 eV, of which a film 500 nm thick on a mirror, with no reflection at its front, absorbs 6.7. With only the radiative loss of a perfect absorber with that gap, a film's efficiency would be 13.2%.", "Spin–orbit coupling, which is left out, narrows the least direct gap by 0.07 eV, and may move the onsets by as much."]}, "run_times": {"this_property": ["HSE06 single point with band energies (8 atoms, 3×3×3 k-mesh, bands at 4 k-points): 19 s on 16 vCPUs (AMD EPYC).", "r²SCAN+rVV10 single point with independent-particle optics (8 atoms, 4×4×4 k-mesh, 104 bands, k·p interpolation between the k-points): 66 s on 4 vCPUs (Intel Xeon).", "r²SCAN+rVV10 single point with independent-particle optics (8 atoms, 4×4×4 k-mesh, 1 k-point for the optics, 24 empty bands): 78 s on 4 vCPUs (Intel Xeon).", "Together these used 15 vCPU-minutes."]}}